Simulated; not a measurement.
{"formula": "Al2O3", "space_group": "Pbcn", "property": "point defect", "of": {"defect": "Mg on Al's site"}, "method": {"name": "DD-RSH-CAM supercell at one k-point, with the atoms held where r²SCAN left them after a search in PBEsol, and corrected for its size", "program": "VASP 6.6.1, with our DFT code for the band gap and the permittivities, and pydefect 0.10.1 for the correction", "known_error": "Four deep acceptors' levels were 0.4 to 1.2 eV deeper than measured."}, "notes": ["Charges from +3 to −1 were calculated, in a supercell of 80 atoms whose images lie 9.6 Å apart. There, at one mean-value k-point, away from Γ, VASP relaxed 14 defect structures with PBEsol, and then, with r²SCAN, the best at each charge that the defect held. A relaxation stops, often at its first step in the second functional, once it is predicted to gain under 4 meV more in the first or 8 meV in the second, and that gain is counted. One that runs out of steps may have up to 50 meV left. The size correction (after Kumagai and Oba) uses a static permittivity of 9.9 to 13.8 by axis.", "VASP then ran DD-RSH-CAM on four of the defect's structures and on the perfect cell, with the atoms held. Those are the states that were stable in r²SCAN or might become so, and the hybrid hasn't tested any other charge. The valence-band top is the perfect cell's highest level, moved by r²SCAN's step from its k-point to the true top, and the gap of 9.3 eV is DD-RSH-CAM's by our DFT code. DD-RSH-CAM's share of exact exchange falls from 100% at short range to 31% at long range, which is the inverse of the crystal's electronic permittivity, and is half way between at 0.3 Å.", "This Mg has no valence electron left to give once the defect's charge is −1, so at +1 the further holes are on the host's atoms. Only the nearest neighbours are listed, so longer bonds may be left out.", "The remaining notes are on the crystal's structure and ground state.", "The gap in r²SCAN is typically 20 to 30% too narrow, by our tests."], "caution": "Some of these results are doubtful; see the notes after them.", "structure": {"cell": {"a": 7.018, "b": 4.798, "c": 4.939}, "sites": [["Al", "8d", 0.1093, 0.2479, 0.031], ["O", "4c", 0, 0.9501, 0.25], ["O", "8d", 0.1541, 0.393, 0.3981]], "relaxed_in": "r²SCAN", "starting_structure": "a calculated one from the Materials Project"}, "values": {"host_band_gap_eV": 9.33, "stable_charges": [1, 0, -1], "further_charges_may_be_stable": true, "transition_levels": [{"charges": "+1/0", "above_valence_band_eV": 1.79, "below_conduction_band_eV": 7.54}, {"charges": "0/-1", "above_valence_band_eV": 2.24, "below_conduction_band_eV": 7.09}]}, "measured": ["Measured on Al2O3 (phase not stated): defect level above the valence band 0.7 eV (for Mg, acceptor, Al site, hole emission energy, thermal annealing kinetics).", "Measured on Al2O3 (phase not stated): defect level above the valence band 0.7 eV (for Mg, acceptor on Al site, hole release energy).", "Measured on Al2O3 (sapphire, R-3c): defect level above the valence band 0.7 eV (single crystal, for Mg, 220 to 300 K, acceptor, thermal energy to free trapped hole, compensated crystals after UV excitation, thermal recombination kinetics)."], "ground_state": {"method": "r²SCAN", "program": "our DFT code", "energy_above_hull_meV_per_atom": 101, "magnetic_order": "none"}, "notes_on_the_results": {"notes": ["As the Fermi level rises through the gap, the defect's charge goes from +1 to 0, then −1. (+1/0) lies 1.79 eV above the valence-band top and 7.54 eV below the conduction-band bottom. (0/−1) lies 2.24 eV above the valence-band top and 7.09 eV below the conduction-band bottom.", "Counting from the valence-band top, the study from r²SCAN's energies, in HSE06's gap of 7.5 eV, has (0/−1) at 1.70 eV. That puts (0/−1) 5.79 eV below HSE06's conduction-band bottom. That study's energy at a charge of 0 isn't plain r²SCAN's, whose self-interaction tends to spread a carrier. The trapped hole's energy is taken from its orbital, as calculated in the same structure without that carrier.", "At a charge of −1, it has 6 O at 1.95 to 2.14 Å, where Al had 6 O at 1.85 to 2.01 Å. At a charge of 0, with one unpaired electron and 68% of the atoms' spin on one O, it has 5 O at 1.94 to 2.05 Å, where Al had 6 O at 1.85 to 2.01 Å (of which 1 O is now 2.41 Å away). At a charge of +1, it has 6 O at 1.92 to 2.05 Å, where Al had 6 O at 1.85 to 2.01 Å, and lies 0.3 Å off the site, and two O have formed a bond of 1.55 Å.", "At a charge of +1, DD-RSH-CAM leaves a force of 1.8 eV/Å, net of any in the perfect cell, on an atom, so that state might gain up to some tenths of an eV by relaxing. With self-interaction taken out, the study in r²SCAN traps a hole 1.70 eV from the valence-band top, at a charge of 0. Methods can differ by half an eV or more on such a carrier, even on one structure.", "No starting structure put a second hole into the first one's distortion, so a state with two may lie lower than any here, which would deepen its level or add one.", "In the study in r²SCAN, the last hole at a charge of +1 is bound hardly more deeply, if at all, than one that traps itself in the perfect crystal, which gains 1.03 eV with its self-interaction avoided. So it may belong or pass to the host, and that charge may not be stable. In our tests on nine oxides of Zn, Cd or main-group metals, DD-RSH-CAM's gap was always wider than the measured one, by 0.7 eV on average. So this gap may be too wide, and levels may lie nearer one edge or both than is given.", "The remaining notes are on the crystal's structure and ground state.", "The crystal lies 101 meV per atom above another structure of this formula, a measured one (COD 2300448) in space group R-3c."]}, "run_times": {"this_property": ["Our DFT code, r²SCAN DFPT permittivity and Born charges with their ground state (20 atoms, 72 k-points, further k-points of its own for the field's response): 12 s on 4 vCPUs (AMD EPYC 9R45).", "Our DFT code, RPA@r²SCAN dielectric matrix at one q-point with its ground state (20 atoms, 4 k-points, 694 empty bands, 150 eV screening cutoff): 6 s on 16 vCPUs (AMD EPYC).", "Our DFT code, DD-RSH-CAM single point (20 atoms, 32 k-points): 11 s on 16 vCPUs (AMD EPYC).", "Our DFT code, r²SCAN single point (20 atoms, 72 k-points): 9 s on 4 vCPUs (Intel Xeon Platinum 8375C).", "Our DFT code, HSE06 single point (20 atoms, 32 k-points): 9 s on 16 vCPUs (AMD EPYC).", "Our DFT code, r²SCAN single point with band energies (20 atoms, 96 k-points, bands at 4 k-points): 6 s on 16 vCPUs (AMD EPYC).", "Our DFT code, r²SCAN DFPT Γ-point phonons, permittivity and Born charges with their ground state (20 atoms, 72 k-points, further k-points of its own for the field's response): 20 s on 16 vCPUs (AMD EPYC).", "pydefect, finite-size charge corrections, 26 runs: 2 to 4 s each on 4 vCPUs (AMD EPYC), summing to 68 s.", "Its runs, timed or not, include those on the perfect crystal, and the semilocal search for the defect's structures."]}}